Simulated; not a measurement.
{"series": "Knocking atoms off bare Si(100), with buckled dimers (p(2×2)), then modified (added Cl: 4 in the cell, or 3.4 per nm²), along the normal", "what_changes": "the kicked atoms", "about": "These values are gathered from the members' own records, and the series may have further members that aren't given here. A pair of members is compared in the methods that have both. The methods disagree on it if two put it in opposite orders, each by more than any stated margin, and it's otherwise too close to tell if one is within that margin. Signs are counted likewise. A percentage is null where the mean size is within the margin. Agreement between methods doesn't show that they're right.", "quantities": [{"quantity": "the least kick that takes it off, in eV", "methods_and_checks": ["Molecular dynamics in r²SCAN in VASP, on few k-points, with each threshold found to within 3%. Where surfaces are compared, each has one site, chosen for its few bonds to the host, and beside a foreign atom if any is. It needn't be the easiest site. A group's atoms all get the same velocity, and the threshold for a recoil of just one of them could be quite different. A sample was searched again in other functionals. Three thresholds in r²SCAN were checked against electron-beam damage. A threshold's largest part is the energy to free an atom, which was checked by 24 elements' cohesive energies, without zero-point or spin–orbit terms. In r²SCAN those are a mean of 0.36 eV (6%) off, and the differences between elements 0.51 eV (25%), of which 94% have the right sign. The three thresholds meet the marks that were set beforehand, but those differences miss theirs, of 20%, so a comparison between elemental solids is rough."], "members": [{"member": "Cl from atom 72, with 1 bond to Si", "r²SCAN": 5.05}, {"member": "SiCl from atom 65, with 3 bonds to Si", "r²SCAN": 8.92}]}, {"quantity": "the frozen removal energy, in eV", "methods_and_checks": ["In VASP, on few k-points. The energy to take the kicked atoms far away with every atom frozen, theirs and the slab's, as single points on the r²SCAN structure. The slab and the free atoms are each neutral, and each the lowest that a few starting spins led to. The other methods start from r²SCAN's electronic states, and only rVV10 has long-range dispersion. Nothing relaxes, so it's more than a desorption energy. It can't be measured."], "members": [{"member": "Cl from atom 72, with 1 bond to Si", "r²SCAN": 4.07, "r²SCAN+rVV10": 4.17, "PBEsol": 4.33, "RPBE": 3.82, "HSE06": 4.09}, {"member": "SiCl from atom 65, with 3 bonds to Si", "r²SCAN": 6.05, "r²SCAN+rVV10": 6.28, "PBEsol": 5.92, "RPBE": 5.18, "HSE06": 6.13}], "agreement": {"margin": 0.1, "all methods": {"on_each_member's_sign": {"agree": 2, "disagree": 0}, "on_each_pair's_order": {"agree": 1, "disagree": 0}}, "r²SCAN+rVV10 against r²SCAN": {"on_each_member's_sign": {"agree": 2, "disagree": 0}, "on_each_pair's_order": {"agree": 1, "disagree": 0}, "mean_difference": 0.165, "mean_absolute_difference_as_percent_of_the_mean_size": 3.3, "mean_absolute_difference_in_changes_between_members_as_percent_of_their_mean_size": 6.6}, "PBEsol against r²SCAN": {"on_each_member's_sign": {"agree": 2, "disagree": 0}, "on_each_pair's_order": {"agree": 1, "disagree": 0}, "mean_difference": 0.065, "mean_absolute_difference_as_percent_of_the_mean_size": 3.9, "mean_absolute_difference_in_changes_between_members_as_percent_of_their_mean_size": 19.7}, "RPBE against r²SCAN": {"on_each_member's_sign": {"agree": 2, "disagree": 0}, "on_each_pair's_order": {"agree": 1, "disagree": 0}, "mean_difference": -0.56, "mean_absolute_difference_as_percent_of_the_mean_size": 11.1, "mean_absolute_difference_in_changes_between_members_as_percent_of_their_mean_size": 31.3}, "HSE06 against r²SCAN": {"on_each_member's_sign": {"agree": 2, "disagree": 0}, "on_each_pair's_order": {"agree": 1, "disagree": 0}, "mean_difference": 0.05, "mean_absolute_difference_as_percent_of_the_mean_size": 1.0, "mean_absolute_difference_in_changes_between_members_as_percent_of_their_mean_size": 3.0}}}]}